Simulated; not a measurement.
{"formula": "K2SnO2", "space_group": "P2_12_12_1", "property": "lattice thermal conductivity", "of": {"temperature_K": 300}, "method": {"name": "the phonons' Boltzmann equation with three-phonon, four-phonon and isotope scattering, and wave-like tunnelling between branches, on forces from r²SCAN", "program": "The DFT code, phono3py 4.13 and FourPhonon 1.3, with our own scripts for the force constants", "known_error": "In our test of r²SCAN near 300 K on 7 crystals with such strongly damped phonons, it was typically a factor of 1.4 from the measured value, and mostly too low."}, "notes": ["The crystal is taken as perfectly ordered, and any mixing of its elements on one kind of site, as in a solid solution, would usually lower the conductivity, and greatly if their masses differ widely.", "The conductivity is a mean over directions, for the perfect lattice as it is at 0 K, whether or not that survives to this temperature.", "The force constants were fitted to the forces in 70 randomly displaced supercells, with Born charges found by perturbation theory with r²SCAN.", "The strongest bonds set the cubic forces' share, which says little of a loosely held atom.", "The carriers' medians are weighted by the heat that each mode carries, and that of the free path needn't be the product of the other two. These medians follow whichever modes still carry the heat, so more scattering can raise them.", "Branches are counted from the lowest at each wavevector.", "The phonons' mesh has 315 wavevectors, and a listed mode's share of the heat is that of all its equivalent wavevectors together. The modes nearest Γ also stand for the longer waves that the mesh misses, so their shares, and those of the lowest frequencies, depend on the mesh.", "Tunnelling between branches is in the conductivity, and is left out of the shares of the heat and of the medians.", "An element's sites are numbered in the order in which the structure lists them.", "Wavevectors q are in the reciprocal axes of the conventional cell.", "The values leave out spin–orbit coupling.", "The remaining notes are on the crystal's structure and ground state.", "The gap in r²SCAN is typically 20 to 30% too narrow, by our tests."], "caution": "Some of these results are doubtful; see the notes after them.", "structure": {"cell": {"a": 5.574, "b": 7.226, "c": 10.799}, "sites": [["K", "4a", -0.0007, 0.1367, 0.2372], ["K", "4a", 0.0068, 0.1129, 0.9176], ["Sn", "4a", 0.0092, 0.608, 0.94], ["O", "4a", 0.0132, 0.4091, 0.0694], ["O", "4a", 0.1308, 0.3159, 0.4487]], "relaxed_in": "r²SCAN", "starting_structure": "a calculated one from the Materials Cloud three-dimensional crystals database, as copied in the data set Massive Atomic Diversity"}, "values": {"conductivity_W_per_m_K": 1.1, "conductivity_by_axis_W_per_m_K": {"a": 1.3, "b": 1.2, "c": 0.79}, "isotopically_pure_conductivity_W_per_m_K": 1.1, "conductivity_in_100_nm_grains_W_per_m_K": 0.94, "conductivity_by_axis_within_one_100_nm_grain_W_per_m_K": {"a": 1.1, "b": 1.1, "c": 0.66}, "frequency_below_which_heat_is_carried_in_100_nm_grains_cm-1": {"50%": 41, "90%": 202}, "percent_of_heat_by_the_lowest_three_branches_in_100_nm_grains": 61, "lattice_thermal_diffusivity_mm2_per_s": 0.66, "isochoric_heat_capacity_MJ_per_m3_K": 1.69, "heat_carriers": {"median_free_path_nm": 14, "median_speed_km_per_s": 1.9, "median_lifetime_ps": 6.3, "percent_of_heat_capacity_that_carries_half_the_heat": 0.93}, "frequency_below_which_heat_is_carried_cm-1": {"50%": 36, "90%": 150}, "percent_of_heat_by_frequency_cm-1": {"0 to 50": 70, "50 to 100": 15, "100 to 150": 5, "150 to 200": 2, "200 to 250": 1, "250 to 300": 1, "300 to 350": 2, "over 350": 5}, "percent_of_heat_by_branch": {"1": 25, "2": 25, "3": 17, "4": 5, "5": 5, "6": 2, "7 to 60": 21}, "modes_that_carry_the_most_heat": [{"branch": 2, "at": "q = (1/9, 0, 0)", "equivalent_wavevectors": 2, "frequency_cm-1": 16, "speed_km_per_s": 2.4, "lifetime_ps": 38, "percent_of_heat": 2.6}, {"branch": 1, "at": "q = (0, 1/7, 1/5)", "equivalent_wavevectors": 4, "frequency_cm-1": 18, "speed_km_per_s": 2.3, "lifetime_ps": 24, "percent_of_heat": 2.6}, {"branch": 1, "at": "q = (1/9, 0, 0)", "equivalent_wavevectors": 2, "frequency_cm-1": 12, "speed_km_per_s": 1.9, "lifetime_ps": 58, "percent_of_heat": 2.6}, {"branch": 2, "at": "q = (0, 1/7, 0)", "equivalent_wavevectors": 2, "frequency_cm-1": 16, "speed_km_per_s": 2.3, "lifetime_ps": 36, "percent_of_heat": 2.5}, {"branch": 2, "at": "q = (0, 1/7, 1/5)", "equivalent_wavevectors": 4, "frequency_cm-1": 21, "speed_km_per_s": 2.0, "lifetime_ps": 28, "percent_of_heat": 2.4}, {"branch": 1, "at": "q = (1/9, 1/7, 1/5)", "equivalent_wavevectors": 8, "frequency_cm-1": 23, "speed_km_per_s": 2.0, "lifetime_ps": 15, "percent_of_heat": 2.4}, {"branch": 3, "at": "q = (1/9, 0, 0)", "equivalent_wavevectors": 2, "frequency_cm-1": 25, "speed_km_per_s": 3.7, "lifetime_ps": 13, "percent_of_heat": 2.2}, {"branch": 3, "at": "q = (1/9, 1/7, 0)", "equivalent_wavevectors": 4, "frequency_cm-1": 36, "speed_km_per_s": 3.5, "lifetime_ps": 7.9, "percent_of_heat": 2.0}], "heat_capacity_weighted_anharmonic_linewidth_percent_of_frequency": 4.3, "cubic_forces_at_classical_thermal_displacements_percent_of_harmonic": 23, "four_phonon_percent_of_heat_carrying_phonons_scattering": 12, "tunnelling_percent_of_conductivity": 18}, "ground_state": {"method": "r²SCAN", "program": "dft", "energy_above_hull_meV_per_atom": 0, "magnetic_order": "none"}, "notes_on_the_results": {"notes": ["The conductivity would be 13% higher without four-phonon scattering, and unchanged in the relaxation-time approximation.", "Our own correction for the longest sound waves, which phono3py's mesh samples poorly, gives 12% of the conductivity.", "The grains' walls are taken to scatter every phonon. The conductivity in grains includes 0.20 W/(m K) of tunnelling, which was calculated again with the walls' scattering added to the modes' widths. The values by axis within one grain include tunnelling.", "Tunnelling isn't calculated again for the mean values without four-phonon scattering and with one isotope of each element, but is held at 0.20 W/(m K).", "By the fitted force constants, the lowest optical mode at Γ is 41 cm⁻¹, moving the atoms mostly along a, with 64% of its kinetic energy on Sn, 20% on K (10% on K2 and 10% on K1) and 15% on O (11% on O2); and the lowest mode of the waves that double the cell, at q = (0, 0, 1/2), is 27 cm⁻¹, moving the atoms mostly along a, with 58% of its kinetic energy on Sn, 27% on K (15% on K2 and 13% on K1) and 14% on O. Under 40 cm⁻¹ the fit can be off by tens of cm⁻¹, and can hide a weak instability. A mode can be low because its atoms are heavy, so these shares needn't show which atom is held most loosely.", "At 300 K its phonons are strongly damped. Heat then also shifts their frequencies, which is left out, and can change the value by a third or more.", "A separate calculation of its harmonic spectrum, by frozen waves, found no imaginary mode at its own wavevectors."]}, "run_times": {"this_property": ["Drawing of randomly displaced supercells: 1 s on 4 vCPUs (AMD EPYC).", "r²SCAN single point, 56 runs: from 7 s (60 atoms, 4 k-points) to 29 s (100 atoms, 4 k-points) on 16 vCPUs, summing to 13 min.", "r²SCAN single point, 18 runs: from 30 s (60 atoms, 2 k-points) to 52 s (100 atoms, 1 k-point) on 4 vCPUs (AMD EPYC), summing to 13 min.", "r²SCAN DFPT permittivity and Born charges with their ground state (20 atoms, 36 k-points, further k-points of its own for the field's response): 23 s on 16 vCPUs (AMD EPYC).", "phono3py and FourPhonon, phonon Boltzmann transport with three-phonon scattering and randomly sampled four-phonon processes, after a fit of force constants to given forces (20 atoms, 315 three-phonon q-points): 5.3 min on 16 vCPUs (Intel Xeon).", "Together these used 5.9 vCPU-hours."]}}